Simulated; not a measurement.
{"material": "amorphous B₂O₃ on monolayer MoTe₂", "family": "amorphous insulators on monolayer channels", "design": {"channel": "MoTe2", "host": "B", "guest": null, "share": 0.3, "nitrogen": 0}, "what": "one periodic stack of amorphous B₂O₃ and monolayer MoTe₂, with two interfaces", "formula": "Mo12B72H8O112Te24", "method": "A stack is periodic, with one perfect trigonal prismatic sheet of 12 formula units between the two faces of a film of the insulator. The film was melted and quenched alone by the learned potential PET-MAD, with every mass set to 25 u, and four hydrogens on each face, which extra anions balance (two H₂O in an oxide). Restraints kept it within 21 Å, the anions apart, and each hydrogen on an anion near its face. That potential, with D3's dispersion, laid the sheet on the film and set the stack's height. Then r²SCAN+rVV10 relaxed its atoms for up to about eight steps at Γ, and r²SCAN at one other k-point lined up the sheet and the film's middle by the potentials at their atoms. The insulator's edges are medians over 6 cells of the glass alone, which PET-MAD quenched and r²SCAN relaxed. They are from PBE0 with 1/ε∞ of exact exchange, in one snapshot of PET-MAD's zero-point and 300 K vibrations. The sheet is cut from the 2H crystal, as r²SCAN+rVV10 relaxes that. Its edges are the free sheet's in HSE06, each moved as spin–orbit coupling moves r²SCAN's. The code is our DFT code, but for the crystal, the spin–orbit shifts and the glass's ε∞, which are VASP's.", "check_against_measurements": {"summary": "This method failed its check, against 20 barriers for holes by photoemission on MoS₂ and WS₂ of one or more layers. A change of insulator was 1.31 eV off (root mean square), where 0.5 was allowed and predicting no change gives 1.28. The values were 1.0 eV off, and the worst, one each of TiO₂ and ZnO, 2.5 eV. Three changes of channel on silica were 0.95 eV off, against 0.57. Six conduction edges by internal photoemission were from 0.4 eV too low to 1.4 eV too high. These figures are from before hydrogen was tethered to the anions in the melt. The channel's gap, which the barrier for electrons subtracts, is unchecked, as are the density, the permittivity and the bonds.", "properties": {}}, "caveats": ["The barriers rest on the dipoles of the film's faces, which the potential and the assumed amount of hydrogen set, and the standard errors leave that out. The potential feels no long-range field, and nothing keeps a film unpolarised. So a stack's barriers are for the film's middle, between faces whose own can differ by 2 eV. An insulator that is grown on a sheet may meet it quite differently, and its screening of the sheet's gap isn't included.", "A stack has a gap if r²SCAN gives it over 0.3 eV at its one k-point. The others are averaged in, and the mean is unsound if they are the majority.", "By our own rule, a cell is partly crystallised if its cations' strongest Bragg peak is over half a perfect crystal's. Glassy ones have 0.15 to 0.4 of it, and some lie between.", "The hybrid's gaps of these glasses can miss those of real films by about 2 eV either way. Silica's is 9.9 eV against a measured 8.9 (Afanas'ev and Stesmans, 2000).", "The quick quench leaves defects in some films, such as molecules of water, or silicon with under four anions."], "this_stack": {"electron_barrier_ev": 2.968, "hole_barrier_ev": 6.042, "r2scan_gap_at_one_k_point_ev": 1.539}, "mean_of_all_stacks": {"electron_barrier_ev": 3.037, "hole_barrier_ev": 5.974, "percent_with_a_gap": 100.0}, "partly_crystallised": false, "strongest_bragg_peak_of_the_cations": 0.105, "closest_pair_across_without_hydrogen": {"atoms": "Te–O", "angstrom": 3.34}, "hydrogens_on_no_anion": 0, "quench_ps": 15.0, "structure_from_learned_potential": {"lattice_angstrom": [[12.271, 0.0, 0.0], [-6.135, 10.627, 0.0], [0.0, 0.0, 27.957]], "sites_fractional": [["Mo", 0.1677, 0.6648, 0.0601], ["Te", 0.8342, 0.3319, 0.9964], ["Te", 0.8342, 0.3316, 0.1246], ["Mo", 0.3336, 0.9984, 0.0599], ["Te", 0.0002, 0.6641, 0.9968], ["Te", 0.001, 0.6657, 0.1247], ["Mo", 0.1671, 0.1652, 0.0597], ["Te", 0.8334, 0.8308, 0.9954], ["Te", 0.8337, 0.8318, 0.1243], ["Mo", 0.3339, 0.4978, 0.0605], ["Te", 0.0007, 0.1651, 0.9954], ["Te", 0.0011, 0.1647, 0.1246], ["Mo", 0.5011, 0.8318, 0.0605], ["Te", 0.1679, 0.4976, 0.9962], ["Te", 0.1674, 0.4985, 0.1244], ["Mo", 0.5011, 0.3326, 0.06], ["Te", 0.1667, 0.9975, 0.9957], ["Te", 0.1667, 0.9983, 0.1237], ["Mo", 0.667, 0.6647, 0.0602], ["Te", 0.3342, 0.3319, 0.9957], ["Te", 0.3343, 0.3309, 0.1242], ["Mo", 0.834, 0.9985, 0.06], ["Te", 0.5, 0.6647, 0.9963], ["Te", 0.5006, 0.6645, 0.1248], ["Mo", 0.6675, 0.1647, 0.0604], ["Te", 0.3343, 0.8313, 0.9959], ["Te", 0.3346, 0.8327, 0.124], ["Mo", 0.8334, 0.4984, 0.0608], ["Te", 0.501, 0.1651, 0.996], ["Te", 0.5003, 0.1653, 0.1243], ["Mo", 0.0, 0.8315, 0.0601], ["Te", 0.6679, 0.4986, 0.996], ["Te", 0.6666, 0.4985, 0.1249], ["Mo", 0.0012, 0.3315, 0.0603], ["Te", 0.6663, 0.9978, 0.996], ["Te", 0.6681, 0.9986, 0.1246], ["O", 0.8533, 0.7168, 0.8368], ["B", 0.5816, 0.8617, 0.5097], ["O", 0.8599, 0.274, 0.5423], ["B", 0.83, 0.4014, 0.7602], ["B", 0.3918, 0.4319, 0.8542], ["B", 0.2587, 0.2304, 0.2481], ["O", 0.1018, 0.8667, 0.3744], ["B", 0.3772, 0.5907, 0.6496], ["B", 0.3815, 0.8637, 0.4874], ["O", 0.9851, 0.7444, 0.5661], ["O", 0.1472, 0.7865, 0.3049], ["O", 0.728, 0.6507, 0.631], ["O", 0.3916, 0.6212, 0.6967], ["O", 0.918, 0.4241, 0.7952], ["B", 0.4662, 0.3966, 0.2913], ["O", 0.0149, 0.7032, 0.8746], ["B", 0.1861, 0.3905, 0.8209], ["O", 0.8315, 0.5367, 0.6507], ["O", 0.5825, 0.2311, 0.3733], ["B", 0.603, 0.4326, 0.56], ["B", 0.6326, 0.2937, 0.6194], ["O", 0.9113, 0.9041, 0.6896], ["B", 0.5722, 0.29, 0.4137], ["O", 0.5984, 0.9632, 0.8412], ["B", 0.9635, 0.9633, 0.6476], ["B", 0.9101, 0.1555, 0.7647], ["O", 0.5319, 0.4905, 0.2591], ["B", 0.6379, 0.2242, 0.7637], ["B", 0.2779, 0.1228, 0.4871], ["B", 0.659, 0.5657, 0.2511], ["O", 0.7348, 0.959, 0.4067], ["B", 0.3653, 0.6281, 0.4163], ["O", 0.5983, 0.4117, 0.4105], ["B", 0.1813, 0.1709, 0.4227], ["O", 0.5731, 0.04, 0.6552], ["B", 0.5181, 0.0587, 0.6157], ["B", 0.9978, 0.8011, 0.4025], ["O", 0.5987, 0.8137, 0.8815], ["O", 0.0758, 0.0546, 0.4279], ["O", 0.5083, 0.9054, 0.4895], ["O", 0.4248, 0.9606, 0.5923], ["O", 0.0985, 0.6383, 0.5702], ["O", 0.6126, 0.0842, 0.3283], ["O", 0.632, 0.5552, 0.5555], ["O", 0.8759, 0.3557, 0.2452], ["O", 0.6538, 0.8926, 0.2608], ["O", 0.5477, 0.789, 0.5492], ["O", 0.7818, 0.1119, 0.4665], ["O", 0.8596, 0.9938, 0.298], ["O", 0.5608, 0.178, 0.5991], ["O", 0.6195, 0.3911, 0.6031], ["O", 0.0963, 0.425, 0.8262], ["O", 0.8001, 0.022, 0.8805], ["B", 0.7816, 0.2067, 0.4412], ["O", 0.2837, 0.2024, 0.4512], ["B", 0.9261, 0.8092, 0.5781], ["B", 0.1443, 0.7731, 0.7785], ["B", 0.496, 0.2514, 0.4978], ["O", 0.3447, 0.5928, 0.3129], ["O", 0.2029, 0.7121, 0.2378], ["O", 0.6651, 0.629, 0.7952], ["O", 0.3058, 0.0444, 0.7366], ["O", 0.0147, 0.0905, 0.6473], ["B", 0.9582, 0.3132, 0.2522], ["O", 0.6807, 0.8359, 0.3374], ["B", 0.3167, 0.7363, 0.8048], ["B", 0.3447, 0.5401, 0.4991], ["O", 0.3268, 0.8418, 0.4432], ["O", 0.9143, 0.1955, 0.2705], ["O", 0.0241, 0.7418, 0.7902], ["O", 0.7451, 0.1887, 0.3944], ["O", 0.4596, 0.6775, 0.6182], ["O", 0.3879, 0.9214, 0.7005], ["O", 0.9803, 0.908, 0.6084], ["B", 0.4345, 0.3644, 0.7773], ["O", 0.0791, 0.3936, 0.238], ["B", 0.3619, 0.6021, 0.2646], ["O", 0.4548, 0.7148, 0.2461], ["B", 0.5096, 0.9672, 0.3324], ["B", 0.594, 0.4681, 0.3689], ["B", 0.1881, 0.3897, 0.2384], ["B", 0.7202, 0.6538, 0.5817], ["O", 0.0448, 0.2667, 0.5203], ["O", 0.4835, 0.4786, 0.7553], ["B", 0.5252, 0.8283, 0.2693], ["O", 0.1254, 0.4869, 0.5342], ["B", 0.0836, 0.9674, 0.4569], ["B", 0.0936, 0.7459, 0.5765], ["O", 0.1766, 0.6555, 0.9081], ["B", 0.1306, 0.2854, 0.7393], ["O", 0.2223, 0.9162, 0.2351], ["B", 0.7859, 0.7228, 0.798], ["O", 0.2817, 0.4785, 0.6337], ["B", 0.4641, 0.6778, 0.5693], ["O", 0.8298, 0.6824, 0.705], ["B", 0.7251, 0.857, 0.3838], ["O", 0.2444, 0.4212, 0.4912], ["B", 0.1051, 0.6814, 0.8869], ["O", 0.5714, 0.3617, 0.5196], ["O", 0.3571, 0.2919, 0.2779], ["O", 0.9333, 0.4842, 0.519], ["O", 0.3954, 0.6291, 0.4635], ["O", 0.1881, 0.8249, 0.7354], ["O", 0.7138, 0.3137, 0.6568], ["O", 0.7106, 0.1736, 0.7517], ["B", 0.9403, 0.1208, 0.2986], ["B", 0.5569, 0.599, 0.7718], ["O", 0.4691, 0.8771, 0.2971], ["O", 0.2006, 0.8504, 0.5933], ["O", 0.5847, 0.957, 0.7298], ["B", 0.4079, 0.1541, 0.7515], ["B", 0.6457, 0.1681, 0.3667], ["O", 0.3911, 0.5701, 0.5441], ["O", 0.6961, 0.9008, 0.4893], ["B", 0.4138, 0.6666, 0.7411], ["O", 0.2977, 0.5174, 0.3922], ["B", 0.8606, 0.8022, 0.7185], ["B", 0.7378, 0.9891, 0.4538], ["O", 0.1926, 0.2571, 0.3899], ["B", 0.1885, 0.3737, 0.655], ["O", 0.1878, 0.3203, 0.7836], ["B", 0.6953, 0.0554, 0.7461], ["B", 0.2983, 0.9322, 0.7243], ["O", 0.8065, 0.7621, 0.5598], ["B", 0.515, 0.9736, 0.6951], ["B", 0.7335, 0.9118, 0.2985], ["O", 0.7341, 0.5145, 0.2575], ["O", 0.4065, 0.7401, 0.3931], ["O", 0.2798, 0.4333, 0.8547], ["O", 0.3971, 0.7571, 0.842], ["B", 0.9771, 0.359, 0.8072], ["O", 0.2166, 0.7558, 0.8124], ["O", 0.2269, 0.1107, 0.2334], ["B", 0.5172, 0.8353, 0.8523], ["O", 0.0044, 0.8423, 0.4482], ["B", 0.3128, 0.8876, 0.5707], ["B", 0.0485, 0.5359, 0.5415], ["B", 0.7964, 0.6235, 0.6616], ["O", 0.1647, 0.1557, 0.8924], ["B", 0.0056, 0.1758, 0.62], ["O", 0.4986, 0.3981, 0.3377], ["B", 0.9647, 0.7216, 0.8328], ["O", 0.8426, 0.8186, 0.7657], ["B", 0.2766, 0.4975, 0.3443], ["B", 0.871, 0.3587, 0.5075], ["O", 0.1781, 0.9943, 0.3061], ["B", 0.1405, 0.8807, 0.3287], ["O", 0.5171, 0.6842, 0.7671], ["O", 0.3805, 0.162, 0.5158], ["O", 0.04, 0.1617, 0.329], ["O", 0.8917, 0.6991, 0.384], ["O", 0.1727, 0.0062, 0.4923], ["O", 0.9198, 0.2311, 0.8023], ["O", 0.7062, 0.6851, 0.234], ["O", 0.8706, 0.4355, 0.7147], ["B", 0.1923, 0.8053, 0.259], ["O", 0.4398, 0.9417, 0.3736], ["O", 0.1872, 0.3813, 0.3272], ["B", 0.3917, 0.8405, 0.4034], ["O", 0.9172, 0.1434, 0.5847], ["O", 0.086, 0.3019, 0.6272], ["O", 0.0095, 0.1912, 0.7344], ["O", 0.7028, 0.3514, 0.7714], ["O", 0.4858, 0.5107, 0.8838], ["O", 0.7601, 0.7803, 0.405], ["O", 0.4098, 0.3509, 0.8256], ["O", 0.3053, 0.8427, 0.5253], ["O", 0.2035, 0.349, 0.7016], ["B", 0.8042, 0.4287, 0.674], ["O", 0.1838, 0.2761, 0.2323], ["O", 0.5332, 0.2235, 0.4552], ["B", 0.211, 0.0091, 0.2587], ["O", 0.2999, 0.5015, 0.2347], ["O", 0.677, 0.5912, 0.3604], ["O", 0.7999, 0.0467, 0.7545], ["B", 0.68, 0.9414, 0.8693], ["O", 0.3272, 0.6923, 0.7617], ["O", 0.5109, 0.1486, 0.7666], ["B", 0.136, 0.3898, 0.5153], ["B", 0.9387, 0.2274, 0.5487], ["B", 0.1371, 0.2651, 0.3495], ["O", 0.4033, 0.2619, 0.7495], ["B", 0.7753, 0.6874, 0.3843], ["O", 0.8224, 0.3216, 0.4625], ["H", 0.2404, 0.735, 0.2065], ["H", 0.8223, 0.5722, 0.2528], ["H", 0.6445, 0.712, 0.233], ["H", 0.7918, 0.2962, 0.2555], ["H", 0.2126, 0.1559, 0.865], ["H", 0.1719, 0.2375, 0.8912], ["H", 0.4716, 0.5748, 0.8974], ["H", 0.8407, 0.985, 0.8983]]}, "structure_after_r2scan": {"lattice_angstrom": [[12.271, 0.0, 0.0], [-6.135, 10.627, 0.0], [0.0, 0.0, 27.957]], "sites_fractional": [["Mo", 0.1738, 0.6415, 0.0554], ["Te", 0.84, 0.3091, 0.9914], ["Te", 0.8404, 0.3089, 0.1201], ["Mo", 0.3397, 0.9769, 0.0559], ["Te", 0.007, 0.6413, 0.9916], ["Te", 0.0072, 0.6429, 0.1198], ["Mo", 0.1734, 0.1419, 0.0553], ["Te", 0.8401, 0.8095, 0.9909], ["Te", 0.8405, 0.8095, 0.1194], ["Mo", 0.3396, 0.4758, 0.0553], ["Te", 0.0071, 0.1433, 0.9911], ["Te", 0.0068, 0.1424, 0.1198], ["Mo", 0.5082, 0.8098, 0.0557], ["Te", 0.1734, 0.4756, 0.9905], ["Te", 0.1737, 0.4755, 0.1197], ["Mo", 0.5081, 0.3102, 0.0556], ["Te", 0.1742, 0.9759, 0.9906], ["Te", 0.1722, 0.9757, 0.1198], ["Mo", 0.6736, 0.6419, 0.0552], ["Te", 0.3407, 0.3092, 0.9912], ["Te", 0.3403, 0.3092, 0.1196], ["Mo", 0.8397, 0.9763, 0.0552], ["Te", 0.5065, 0.6428, 0.9912], ["Te", 0.5072, 0.6419, 0.1198], ["Mo", 0.6735, 0.1421, 0.0558], ["Te", 0.341, 0.8103, 0.9917], ["Te", 0.3406, 0.8095, 0.1193], ["Mo", 0.8395, 0.4755, 0.0558], ["Te", 0.5069, 0.1427, 0.9915], ["Te", 0.5071, 0.1433, 0.1202], ["Mo", 0.0075, 0.8097, 0.055], ["Te", 0.674, 0.4758, 0.9909], ["Te", 0.6738, 0.4765, 0.1203], ["Mo", 0.0074, 0.3098, 0.0555], ["Te", 0.6729, 0.9761, 0.9911], ["Te", 0.6742, 0.9761, 0.1202], ["O", 0.8818, 0.7147, 0.8416], ["B", 0.5541, 0.8861, 0.5088], ["O", 0.914, 0.2761, 0.5412], ["B", 0.7936, 0.3898, 0.7697], ["B", 0.3587, 0.4126, 0.8488], ["B", 0.236, 0.2353, 0.2556], ["O", 0.0573, 0.8472, 0.3726], ["B", 0.4218, 0.5981, 0.6474], ["B", 0.3662, 0.8967, 0.4833], ["O", 0.0146, 0.7302, 0.5755], ["O", 0.1436, 0.7951, 0.3072], ["O", 0.7208, 0.6803, 0.6277], ["O", 0.462, 0.6166, 0.6935], ["O", 0.8852, 0.4017, 0.8006], ["B", 0.435, 0.3709, 0.3058], ["O", 0.0586, 0.7072, 0.8673], ["B", 0.1549, 0.3824, 0.8257], ["O", 0.8056, 0.5605, 0.661], ["O", 0.5722, 0.199, 0.3958], ["B", 0.587, 0.4562, 0.5635], ["B", 0.5986, 0.3259, 0.6304], ["O", 0.9334, 0.9181, 0.7024], ["B", 0.5606, 0.2713, 0.4304], ["O", 0.6509, 0.9644, 0.8205], ["B", 0.986, 0.9519, 0.6582], ["B", 0.9128, 0.1695, 0.7491], ["O", 0.5052, 0.4651, 0.2744], ["B", 0.6137, 0.199, 0.7624], ["B", 0.2497, 0.128, 0.4892], ["B", 0.6332, 0.5344, 0.2667], ["O", 0.7233, 0.9673, 0.4088], ["B", 0.368, 0.6613, 0.4183], ["O", 0.5908, 0.3924, 0.4209], ["B", 0.1772, 0.1878, 0.4207], ["O", 0.5415, 0.0612, 0.6581], ["B", 0.5015, 0.0909, 0.6176], ["B", 0.9556, 0.8021, 0.4016], ["O", 0.5822, 0.8012, 0.8659], ["O", 0.0679, 0.0731, 0.4218], ["O", 0.4929, 0.9364, 0.484], ["O", 0.4378, 0.0078, 0.5822], ["O", 0.1447, 0.6402, 0.5791], ["O", 0.6199, 0.0853, 0.3386], ["O", 0.6531, 0.5806, 0.5508], ["O", 0.8848, 0.399, 0.2541], ["O", 0.6609, 0.9179, 0.2627], ["O", 0.5066, 0.8223, 0.5503], ["O", 0.7809, 0.1207, 0.4685], ["O", 0.8609, 0.0253, 0.3028], ["O", 0.5333, 0.2125, 0.6082], ["O", 0.5967, 0.4256, 0.6101], ["O", 0.0523, 0.3922, 0.8381], ["O", 0.8128, 0.9614, 0.8715], ["B", 0.8093, 0.2256, 0.4426], ["O", 0.2733, 0.2079, 0.4511], ["B", 0.9555, 0.7955, 0.5874], ["B", 0.136, 0.7555, 0.7632], ["B", 0.4624, 0.254, 0.51], ["O", 0.3487, 0.6205, 0.3159], ["O", 0.2252, 0.7412, 0.2414], ["O", 0.6865, 0.6229, 0.8053], ["O", 0.302, 0.0405, 0.7149], ["O", 0.0499, 0.077, 0.6477], ["B", 0.9607, 0.3477, 0.2581], ["O", 0.6855, 0.8513, 0.3377], ["B", 0.3322, 0.7366, 0.7818], ["B", 0.3802, 0.5718, 0.4978], ["O", 0.3087, 0.8731, 0.4397], ["O", 0.9107, 0.2284, 0.2767], ["O", 0.0206, 0.7182, 0.7832], ["O", 0.773, 0.2185, 0.3959], ["O", 0.4756, 0.7001, 0.6176], ["O", 0.3746, 0.8921, 0.7014], ["O", 0.9892, 0.8678, 0.6271], ["B", 0.4275, 0.3446, 0.7776], ["O", 0.081, 0.4201, 0.2422], ["B", 0.3662, 0.6236, 0.2673], ["O", 0.4665, 0.732, 0.249], ["B", 0.5034, 0.9808, 0.3325], ["B", 0.5664, 0.4405, 0.3809], ["B", 0.1878, 0.4123, 0.2414], ["B", 0.7397, 0.6745, 0.5793], ["O", 0.1001, 0.2741, 0.5192], ["O", 0.5171, 0.461, 0.7632], ["B", 0.5325, 0.8489, 0.2695], ["O", 0.1705, 0.4831, 0.5468], ["B", 0.0585, 0.9815, 0.453], ["B", 0.1266, 0.7403, 0.5856], ["O", 0.2281, 0.6566, 0.8889], ["B", 0.1377, 0.3192, 0.7342], ["O", 0.2241, 0.9359, 0.2405], ["B", 0.8047, 0.7217, 0.8069], ["O", 0.3352, 0.4826, 0.63], ["B", 0.4735, 0.7078, 0.569], ["O", 0.7744, 0.6988, 0.7093], ["B", 0.7036, 0.8604, 0.3861], ["O", 0.2901, 0.4479, 0.4903], ["B", 0.1471, 0.6802, 0.8759], ["O", 0.5241, 0.3702, 0.5292], ["O", 0.3163, 0.2797, 0.2939], ["O", 0.988, 0.4907, 0.5243], ["O", 0.4089, 0.6639, 0.4642], ["O", 0.1643, 0.8235, 0.722], ["O", 0.6669, 0.3414, 0.6716], ["O", 0.6967, 0.1653, 0.7456], ["B", 0.9389, 0.1525, 0.3027], ["B", 0.5769, 0.5815, 0.781], ["O", 0.4725, 0.8983, 0.2953], ["O", 0.2284, 0.851, 0.602], ["O", 0.5873, 0.9534, 0.7169], ["B", 0.3941, 0.1374, 0.7411], ["B", 0.6542, 0.1674, 0.3772], ["O", 0.437, 0.6033, 0.5413], ["O", 0.6672, 0.9092, 0.4913], ["B", 0.4434, 0.6452, 0.738], ["O", 0.2963, 0.5498, 0.3955], ["B", 0.8537, 0.8147, 0.7284], ["B", 0.7233, 0.9965, 0.4556], ["O", 0.1965, 0.2844, 0.3918], ["B", 0.2383, 0.3796, 0.6517], ["O", 0.1757, 0.3611, 0.7794], ["B", 0.6956, 0.0566, 0.7328], ["B", 0.2828, 0.9201, 0.7113], ["O", 0.8501, 0.7662, 0.5605], ["B", 0.5, 0.9689, 0.692], ["B", 0.7378, 0.9367, 0.3007], ["O", 0.7035, 0.4791, 0.2764], ["O", 0.4015, 0.7726, 0.3961], ["O", 0.2456, 0.4057, 0.8588], ["O", 0.4253, 0.8131, 0.8122], ["B", 0.947, 0.3375, 0.8097], ["O", 0.2188, 0.7322, 0.7871], ["O", 0.2041, 0.1185, 0.2384], ["B", 0.5392, 0.8511, 0.83], ["O", 0.9688, 0.8592, 0.445], ["B", 0.3234, 0.913, 0.5697], ["B", 0.0973, 0.5371, 0.5504], ["B", 0.7672, 0.6477, 0.6654], ["O", 0.1309, 0.1042, 0.8671], ["B", 0.0584, 0.1675, 0.6184], ["O", 0.4741, 0.3604, 0.3505], ["B", 0.9879, 0.7135, 0.83], ["O", 0.8531, 0.8242, 0.7771], ["B", 0.2766, 0.5281, 0.3474], ["B", 0.9247, 0.3675, 0.5096], ["O", 0.1305, 0.9828, 0.3059], ["B", 0.1089, 0.8737, 0.3285], ["O", 0.5257, 0.6571, 0.7737], ["O", 0.341, 0.1654, 0.5232], ["O", 0.041, 0.1926, 0.3321], ["O", 0.8447, 0.6978, 0.3878], ["O", 0.1392, 0.0145, 0.4915], ["O", 0.9073, 0.2204, 0.7915], ["O", 0.6863, 0.6528, 0.2484], ["O", 0.83, 0.4581, 0.7282], ["B", 0.1993, 0.8245, 0.2626], ["O", 0.4119, 0.9562, 0.3662], ["O", 0.1853, 0.4121, 0.3314], ["B", 0.3735, 0.8666, 0.4005], ["O", 0.9711, 0.1446, 0.5832], ["O", 0.1564, 0.2887, 0.6216], ["O", 0.02, 0.2257, 0.7216], ["O", 0.6664, 0.3179, 0.7804], ["O", 0.4682, 0.5051, 0.8669], ["O", 0.7014, 0.7645, 0.4107], ["O", 0.3624, 0.3231, 0.8197], ["O", 0.2946, 0.8754, 0.5229], ["O", 0.2282, 0.379, 0.7002], ["B", 0.766, 0.4539, 0.6877], ["O", 0.1803, 0.2969, 0.2362], ["O", 0.5164, 0.2189, 0.4742], ["B", 0.1878, 0.0139, 0.2617], ["O", 0.3019, 0.5218, 0.2387], ["O", 0.6255, 0.5669, 0.3743], ["O", 0.8099, 0.0635, 0.7314], ["B", 0.6956, 0.9134, 0.8555], ["O", 0.3441, 0.6635, 0.748], ["O", 0.4871, 0.118, 0.7595], ["B", 0.1864, 0.3998, 0.5188], ["B", 0.9935, 0.2309, 0.5481], ["B", 0.1389, 0.295, 0.352], ["O", 0.3917, 0.2451, 0.7468], ["B", 0.7244, 0.6745, 0.3918], ["O", 0.8749, 0.341, 0.4646], ["H", 0.2633, 0.7682, 0.2101], ["H", 0.7909, 0.5295, 0.2678], ["H", 0.6263, 0.6804, 0.2425], ["H", 0.8003, 0.3427, 0.2649], ["H", 0.209, 0.1619, 0.8515], ["H", 0.1186, 0.1555, 0.8902], ["H", 0.4625, 0.5711, 0.8836], ["H", 0.8259, 0.9102, 0.8946]]}, "definitions": "The barrier for holes is the channel's valence edge less the insulator's, and that for electrons is the insulator's conduction edge less the channel's. By our own rule, the glass's valence edge passes over one filled level for every 20 anions, which in oxides usually puts it 0.2 to 0.7 eV under the highest, and with nitrogen can put it further. Its conduction edge passes over up to as many empty levels that are spread over fewer than ten atoms.", "run_times": ["r²SCAN and HSE06 on the channel in our DFT code, 2 runs (3 to 12 atoms): 17 to 235 s each on 16 vCPUs (AMD EPYC, Intel Xeon).", "melt, quench and vibrations of the glass with PET-MAD, 6 runs (130 atoms): 1,594 to 1,760 s each on 4 vCPUs (Intel Xeon).", "r²SCAN relaxation of the glass in our DFT code, 6 runs (130 atoms): 505 to 1,236 s each on 16 vCPUs (AMD EPYC, Intel Xeon).", "levels of the glass in our DFT code, once with HSE06 and twice with dielectric-dependent PBE0, 6 runs (130 atoms): 222 to 370 s each on 16 vCPUs (AMD EPYC, Intel Xeon).", "melt and quench of the film with PET-MAD, 16 runs (192 atoms): 2,546 to 3,431 s each on 4 vCPUs (AMD EPYC).", "relaxation of the sheet on the film with PET-MAD and D3, 16 runs (228 atoms): 662 to 949 s each on 4 vCPUs (AMD EPYC).", "r²SCAN+rVV10 relaxation of the stack in our DFT code, 16 runs (228 atoms): 92 to 253 s each on 16 vCPUs (AMD EPYC, Intel Xeon)."]}